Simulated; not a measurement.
{"formula": "Li4SeO5", "space_group": "C2/c", "property": "surface energy and band edges", "of": {"face": "(1 1 0)", "termination": "Li, with O at 0.12 Å beneath it as cut"}, "method": {"name": "r²SCAN on a slab, with HSE06 for the band edges that are marked so", "program": "dft", "known_error": "In our tests on ten faces, ionisation energies were on average 0.4 eV off in HSE06 and 0.8 in r²SCAN, and up to 1.1 and 1.7 too low (MgO), and seven faces' affinities 0.3 and 0.4 eV off on average, and up to 0.9 and 1.2; the surface energy is untested."}, "notes": ["The band edges are the crystal's own, and leave out the face's states in the gap.", "The cut breaks 24.8 Li–O (1.96 to 2.14 Å) bonds per nm², for the two new faces together.", "The slab is bare and stoichiometric. A learned potential (PET-OMat) chose its cut and starting positions, from which r²SCAN relaxed it, with its middle held. A reconstruction may have been missed.", "The remaining notes are on the crystal's structure and ground state.", "The gap in r²SCAN is typically 20 to 30% too narrow, by our tests."], "caution": "The crystal's structure or ground state is in some doubt; see the notes after the results.", "structure": {"cell": {"a": 8.692, "b": 5.725, "c": 7.797, "beta": 98.22}, "sites": [["Li", "8f", 0.1063, 0.1717, 0.4432], ["Li", "8f", 0.1984, 0.3354, 0.1464], ["Se", "4e", 0, 0.6714, 0.25], ["O", "4e", 0, 0.3711, 0.25], ["O", "8f", 0.0889, 0.1785, 0.9265], ["O", "8f", 0.178, 0.3288, 0.6596]], "relaxed_in": "r²SCAN", "starting_structure": "a calculated one from the Materials Project", "slab": {"atoms": 100, "thickness_A": 23.8, "surface_cell": {"a": 5.2, "b": 7.8, "gamma": 96.9}}}, "values": {"surface_energy_J_per_m2": 0.9, "ionisation_energy_eV": 5.99, "electron_affinity_eV": 2.52, "ionisation_energy_hse06_eV": 6.88, "electron_affinity_hse06_eV": 2.07, "gap_at_face_eV": 3.05, "filled_surface_states_above_valence_top_eV": 0.41, "tensile_surface_stress_averaged_over_directions_N_per_m": -0.7, "outer_atoms_move_out_from_slab_middle_A": {"Li": -0.21}}, "ground_state": {"method": "r²SCAN", "program": "dft", "energy_above_hull_meV_per_atom": 0, "magnetic_order": "none"}, "notes_on_the_results": {"notes": ["The remaining notes are on the crystal's structure and ground state.", "Learned potentials relaxed some other structures of this formula and put them higher, and DFT didn't calculate them, so one may still be lower."]}, "run_times": {"this_property": ["The learned potential PET-OMat, first guess at the structure, which DFT may not use (20 atoms): 11 s on 4 vCPUs (AMD EPYC).", "The learned potential PET-OMat, screening and relaxations of candidate slabs, 5 runs: from 96 s (at most 128 atoms, 1 face) to 8.1 min (at most 128 atoms, 14 faces) on 16 vCPUs (Intel Xeon), summing to 19 min.", "r²SCAN relaxation in a fixed cell, 6 runs (cell with vacuum): from 14 s (40 atoms, 16 k-points, 6 steps) to 42 s (100 atoms, 12 k-points, 5 steps) on 16 vCPUs, summing to 2.2 min.", "r²SCAN single point, 7 runs (cell with vacuum): from 9 s (40 atoms, 16 k-points) to 32 s (100 atoms, 12 k-points) on 16 vCPUs, summing to 2.0 min.", "r²SCAN single point, 5 runs: from 7 s (20 atoms, 4×4×4 k-mesh) to 23 s (60 atoms, 6 k-points, cell with vacuum) on 4 vCPUs (AMD EPYC), summing to 64 s.", "r²SCAN single point with band energies, 3 runs (cell with vacuum): from 35 s (60 atoms, 16 k-points, bands at 38 k-points) to 64 s (100 atoms, 12 k-points, bands at 29 k-points) on 16 vCPUs (AMD EPYC), summing to 2.5 min.", "r²SCAN single point with band energies, 2 runs (20 atoms, bands at 1 k-point): 5 s (30 k-points) and 5 s (36 k-points) on 4 vCPUs (AMD EPYC).", "HSE06 single point with band energies (20 atoms, 30 k-points, bands at 2 k-points): 14 s on 16 vCPUs (Intel Xeon).", "HSE06 single point, 3 runs (cell with vacuum): from 33 s (40 atoms, 9 k-points) to 55 s (60 atoms, 6 k-points) on 16 vCPUs (AMD EPYC), summing to 2.0 min.", "Together these used 7.6 vCPU-hours.", "These runs were for 3 cuts of its faces together."]}}